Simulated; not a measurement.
{"formula": "AgTi4Se8", "space_group": "R-3m", "property": "electric field gradients and quadrupole couplings", "method": {"name": "r²SCAN", "program": "dft", "known_error": "In our tests on 74 crystals, none a known magnet or with a U, 83 quadrupole couplings lay typically 10% from the measured ones, but small ones can be far off, and in four salts with nearly degenerate d orbitals Fe's Mössbauer splittings were mostly 1.6 to 3 times too large."}, "notes": ["The gradients are for atoms at rest. Vzz is the tensor's principal value of largest size. A coupling is the size of eQVzz/h, for the isotope's tabulated quadrupole moment Q (Stone, IAEA, INDC(NDS)-0833, 2021). A site's number counts its element's sites in the structure's order.", "The gradients are those of the magnetic state, whose order, uneven filling of the orbitals or slight distortion can give a site a gradient or an asymmetry that the structure's symmetry forbids. Where it makes a site's atoms differ, the largest is given. An NQR line leaves out the hyperfine field of that order, which would split it."], "caution": "Some of these results are doubtful; see the notes after them.", "structure": {"cell": {"a": 7.163, "c": 20.634}, "sites": [["Ag", "3a", 0, 0, 0], ["Ti", "3b", 0, 0, 0.5], ["Ti", "9d", 0.5, 0, 0.5], ["Se", "6c", 0, 0, 0.2402], ["Se", "18h", 0.1661, 0.8339, 0.5738]], "relaxed_in": "r²SCAN", "starting_structure": "a calculated one from the Alexandria database"}, "values": {"sites": {"Ag": {"Vzz_1e21_V_per_m2": -1.89, "asymmetry": 0.0}, "Ti1": {"Vzz_1e21_V_per_m2": -2.02, "asymmetry": 0.0, "Vzz_axis": "along c", "isotope": "49Ti", "quadrupole_coupling_size_MHz": 12.0, "highest_NQR_line_MHz": 2.58}, "Ti2": {"Vzz_1e21_V_per_m2": -2.29, "asymmetry": 0.23, "Vzz_axis": "along c", "isotope": "49Ti", "quadrupole_coupling_size_MHz": 13.7, "highest_NQR_line_MHz": 2.91}, "Se1": {"Vzz_1e21_V_per_m2": -4.21, "asymmetry": 0.0}, "Se2": {"Vzz_1e21_V_per_m2": 3.76, "asymmetry": 0.88}}}, "ground_state": {"method": "r²SCAN", "program": "dft", "energy_above_hull_meV_per_atom": 36, "magnetic_order": "ferromagnetic", "kind_of_order_is_decided_in_this_method": false}, "notes_on_the_results": {"notes": ["At Ag, Se1 and Se2, a coarser mesh of k-points may change the gradient by up to a quarter, or by 0.04 × 10²¹ V/m² where it is small.", "Where the asymmetry is near 1, Vzz's sign and axis say little.", "The remaining notes are on the crystal's structure and ground state.", "The magnetic order is undecided, since the lowest states are too close to rank with confidence. DFT often gives a metal weak moments that the real one lacks, so this one's may not be real."]}, "run_times": {"this_property": ["r²SCAN single point with electric field gradients, 2 runs (13 atoms, spin-polarised): 35 s (7×7×7 k-mesh) and 56 s (9×9×9 k-mesh) on 16 vCPUs (AMD EPYC)."]}}